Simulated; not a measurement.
{"material": "LaSc₀.₂₅In₀.₇₅O₃/KTaO₃ on LaSc₀.₂₅In₀.₇₅O₃(001)", "family": "junctions of perovskite oxides", "design": {"substrate": "LaSc0.25In0.75O3", "face": "001", "first": "LaSc0.25In0.75O3", "second": "KTaO3"}, "junction": "LaSc₀.₂₅In₀.₇₅O₃/KTaO₃ on LaSc₀.₂₅In₀.₇₅O₃(001)", "structure": "perovskite", "substrate": "LaSc₀.₂₅In₀.₇₅O₃", "face": "(001)", "method": {"program": "dft", "version": "0.2.0 for most permittivities and relaxations of superlattices", "settings": "PAW at 520 eV. Each layer is relaxed in r²SCAN as a strained bulk crystal. Its band edges are those of a dielectric-dependent hybrid, which is PBE0 with its share of exact exchange set once to the inverse of the layer's electronic permittivity in r²SCAN. r²SCAN adds the shifts from a finer k-mesh and from spin–orbit coupling. The potentials at the atoms of an r²SCAN superlattice line up the two layers, whose middles are held while the interfaces relax, and the barriers are the mean of its two interfaces'."}, "check_against_measurements": {"summary": "The barrier for holes was compared with five measured junctions (Schafranek et al., 2011; Treske et al., 2015; Baniecki et al., 2017; Kim et al., 2019; Hoffmann et al., 2026), which are too few for a verdict. Two of the five are photoemission values that their authors think 0.3 and 0.4 eV too small, and two more junctions were left out since laboratories disagree. Its mean error was 0.58 eV in a value, more than the measured values' mean size of 0.34 eV, and 0.43 eV in a change between two junctions, which beats predicting no change (0.73 eV) only through one of the five. Two barriers calculated as 1.1 eV were measured as 0.16 and 0.30 eV, and one calculated as −0.54 eV as 0.15 eV. HSE06, which hadn't been chosen beforehand, did better on the same five, with 0.37 eV in a value and 0.16 eV in a change. The barrier for electrons did worse than predicting no change, with a mean error of 1.2 eV on six junctions, whose values were derived from valence offsets and gaps, or from tunnelling fits that their authors call underestimates (Kim et al., 2017 and 2019; Cho et al., 2021). Alloys and the gaps are unchecked.", "properties": {"barrier for holes": {"bar": "missed, with too few cases, an error in a change of 0.43 eV, against a bar of 0.35 and 0.73 for predicting no change, and an error in a value of 0.58 eV, against a bar of 0.17", "least_change_taken_as_resolved": "0.75 eV"}}, "failed": {"barrier for electrons": "an error in a change of 0.83 eV, against a bar of 0.13 and 0.27 for predicting no change"}}, "warnings": "An alloy is one small ordered cell, the interfaces are undoped, and the atoms don't vibrate. Whether a layer could be grown, or would relax its strain, separate or take another structure, is untested. Each bulk layer keeps a centre of inversion, so a ferroelectric is calculated unpolarised. The superlattice's free planes can polarise. In five junctions with a titanate, barring their moves in the plane changed the r²SCAN line-up by up to 0.05 eV. Relaxed in the DFT code's r²SCAN, eleven alloys' lattice constants lay from 0.1% below to 0.8% above the interpolated ones, so an alloy's strains can be out by that much. Two B cations in equal amounts are in rock-salt order, whose gap may be far from a random alloy's. The layers share an AO plane at one interface and a BO₂ plane at the other, and the barriers are the mean of the two. Those planes leave no charge even where the cations' valences differ, so any electron gas is left out.", "definitions": "The barrier for electrons is the second layer's conduction edge less the first's, and that for holes is the first's valence edge less the second's. Of the four methods, the last is the result, and the only one that the check against measurements speaks of. The substrate only sets the lattice in the plane. Strain is positive under tension, against a lattice that in an alloy is interpolated linearly between calculated ones.", "barriers_from_the_first_layer_into_the_second_eV": {"r²SCAN": {"electrons": -1.689, "holes": -0.008}, "HSE06": {"electrons": -1.64, "holes": 0.028}, "dielectric-dependent hybrid": {"electrons": -1.67, "holes": -0.105}, "that hybrid with spin–orbit coupling": {"electrons": -1.811, "holes": -0.097}}, "calculated_alignment": "between straddling and staggered, as one barrier is under 0.1 eV", "layers": [{"material": "LaSc₀.₂₅In₀.₇₅O₃", "is_an_ordered_model_of_an_alloy": true, "strains_along_the_cell_vectors_in_the_plane_percent": [0.0, 0.0], "principal_strains_in_the_plane_percent": [0.0, 0.0], "strain_along_the_growth_percent": -0.02, "mean_bonds_A": {"In–O": 2.166, "Sc–O": 2.113}, "mean_B_O_B_angles_degrees": {"in the plane": 146.2, "across the plane": 143.6}, "electronic_permittivity_r2scan": 4.49, "share_of_exact_exchange": 0.222, "orbitals_of_the_edges_r2scan": {"valence": {"O 2p": 0.926, "In 4d": 0.055, "La 5d": 0.008, "La 4f": 0.008}, "conduction": {"O 2s": 0.233, "O 2p": 0.151, "In 5s": 0.308, "Sc 4s": 0.016, "La 5s": 0.021, "La 6s": 0.223, "La 5d": 0.009, "La 4f": 0.03}}, "gap_eV": {"r²SCAN": 4.107, "HSE06": 4.959, "dielectric-dependent hybrid": 5.433, "that hybrid with spin–orbit coupling": 5.433}, "structure_before_relaxing_A": {"symbols": ["O", "O", "O", "O", "O", "O", "O", "O", "O", "O", "O", "O", "In", "In", "In", "Sc", "La", "La", "La", "La"], "cell": [[5.812, 0.0, 0.0], [0.0, 5.812, 0.0], [0.0, 0.0, 8.22]], "positions": [[1.3077, 1.5983, -0.205485], [4.2137, 1.3077, 0.205485], [1.5983, 4.5043, -0.205485], [4.5043, 4.2137, 0.205485], [0.290621, 0.0, 2.055], [2.615379, 2.906, 2.055], [1.3077, 1.5983, 4.315485], [4.2137, 1.3077, 3.904515], [1.5983, 4.5043, 4.315485], [4.5043, 4.2137, 3.904515], [-0.290621, 0.0, 6.165], [3.196621, 2.906, 6.165], [0.0, 0.0, 0.0], [2.906, 2.906, 0.0], [0.0, 0.0, 4.11], [2.906, 2.906, 4.11], [2.906, 0.0, 2.055], [0.0, 2.906, 2.055], [2.906, 0.0, 6.165], [0.0, 2.906, 6.165]]}, "structure_after_relaxing_A": {"symbols": ["O", "O", "O", "O", "O", "O", "O", "O", "O", "O", "O", "O", "In", "In", "In", "Sc", "La", "La", "La", "La"], "cell": [[5.812, 0.0, 0.0], [0.0, 5.812, 0.0], [0.000669, -0.008532, 8.218072]], "positions": [[1.156881, 1.740606, 7.717512], [4.061783, 1.157827, 0.488512], [1.750886, 4.645641, 7.729559], [4.655788, 4.062862, 0.500559], [0.645587, 0.23479, 2.057434], [2.283894, 3.131298, 2.093549], [1.205578, 1.747999, 4.56171], [4.062163, 1.196818, 3.643322], [1.750505, 4.60665, 4.57475], [4.607091, 4.055469, 3.656362], [5.167081, -0.243322, 6.160637], [3.528775, 2.67217, 6.124522], [-0.0, 0.0, -0.0], [2.906, 2.906, -0.0], [0.000334, -0.004266, 4.109036], [2.906334, 2.901734, 4.109036], [2.982206, -0.268828, 2.069669], [-0.061891, 2.641555, 2.076787], [2.830462, 0.260296, 6.148403], [0.06256, 3.161913, 6.141285]]}}, {"material": "KTaO₃", "is_an_ordered_model_of_an_alloy": false, "strains_along_the_cell_vectors_in_the_plane_percent": [2.99, 2.99], "principal_strains_in_the_plane_percent": [2.99, 2.99], "strain_along_the_growth_percent": -0.98, "mean_bonds_A": {"Ta–O": 2.028}, "mean_B_O_B_angles_degrees": {"in the plane": 180.0, "across the plane": 180.0}, "electronic_permittivity_r2scan": 5.01, "share_of_exact_exchange": 0.2, "orbitals_of_the_edges_r2scan": {"valence": {"O 2p": 1.0}, "conduction": {"Ta 5d": 1.0}}, "gap_eV": {"r²SCAN": 2.409, "HSE06": 3.346, "dielectric-dependent hybrid": 3.658, "that hybrid with spin–orbit coupling": 3.526}, "structure_before_relaxing_A": {"symbols": ["O", "O", "O", "O", "O", "O", "O", "O", "O", "O", "O", "O", "Ta", "Ta", "Ta", "Ta", "K", "K", "K", "K"], "cell": [[5.812, 0.0, 0.0], [0.0, 5.812, 0.0], [0.0, 0.0, 7.839955]], "positions": [[1.3077, 1.5983, -0.196009], [4.2137, 1.3077, 0.196009], [1.5983, 4.5043, -0.196009], [4.5043, 4.2137, 0.196009], [0.290585, 0.0, 1.959989], [2.615415, 2.906, 1.959989], [1.3077, 1.5983, 4.115986], [4.2137, 1.3077, 3.723969], [1.5983, 4.5043, 4.115986], [4.5043, 4.2137, 3.723969], [-0.290585, 0.0, 5.879966], [3.196585, 2.906, 5.879966], [0.0, 0.0, 0.0], [2.906, 2.906, 0.0], [0.0, 0.0, 3.919977], [2.906, 2.906, 3.919977], [2.906, 0.0, 1.959989], [0.0, 2.906, 1.959989], [2.906, 0.0, 5.879966], [0.0, 2.906, 5.879966]]}, "structure_after_relaxing_A": {"symbols": ["O", "O", "O", "O", "O", "O", "O", "O", "O", "O", "O", "O", "Ta", "Ta", "Ta", "Ta", "K", "K", "K", "K"], "cell": [[5.812, 0.0, 0.0], [0.0, 5.812, 0.0], [0.0, 0.0, 7.901485]], "positions": [[1.453119, 1.452881, 7.901651], [4.359119, 1.453119, -0.000166], [1.452881, 4.358881, 7.901651], [4.358881, 4.359119, -0.000166], [-0.00012, 7.9e-05, 1.975371], [2.90612, 2.906079, 1.975371], [1.453119, 1.452881, 3.950577], [4.359119, 1.453119, 3.950908], [1.452881, 4.358881, 3.950577], [4.358881, 4.359119, 3.950908], [5.81212, -7.9e-05, 5.926114], [2.90588, 2.905921, 5.926114], [-0.0, -0.0, -0.0], [2.906, 2.906, -0.0], [0.0, -0.0, 3.950743], [2.906, 2.906, 3.950743], [2.906164, 0.000229, 1.975371], [-0.000164, 2.906229, 1.975371], [2.905836, -0.000229, 5.926114], [0.000164, 2.905771, 5.926114]]}}], "superlattice": {"thicknesses_A": {"KTaO₃": 21.7, "LaSc₀.₂₅In₀.₇₅O₃": 26.7}, "atoms_held": [1, 3, 6, 8, 11, 14, 17, 20, 23, 26, 29, 31, 34, 36, 39, 42, 45, 48, 51, 53, 56, 59, 63, 66, 70, 73, 76, 79, 82, 85, 89, 92, 95, 98, 102, 105, 108, 111, 115, 118], "structure_before_relaxing_A": {"symbols": ["O", "O", "O", "O", "O", "O", "O", "O", "O", "O", "O", "O", "O", "O", "O", "O", "O", "O", "O", "O", "O", "O", "O", "O", "O", "O", "O", "O", "O", "O", "O", "O", "O", "Ta", "Ta", "Ta", "Ta", "Ta", "Ta", "Ta", "Ta", "Ta", "Ta", "Ta", "K", "K", "K", "K", "K", "K", "K", "K", "K", "K", "K", "O", "O", "O", "O", "O", "O", "O", "O", "O", "O", "O", "O", "O", "O", "O", "O", "O", "O", "O", "O", "O", "O", "O", "O", "O", "O", "O", "O", "O", "O", "O", "O", "O", "O", "O", "O", "O", "O", "O", "In", "In", "In", "In", "In", "In", "In", "In", "In", "In", "Sc", "Sc", "Sc", "La", "La", "La", "La", "La", "La", "La", "La", "La", "La", "La", "La", "La"], "cell": [[5.812, 0.0, 0.0], [0.0, 5.812, 0.0], [0.002174, -0.027729, 48.437818]], "positions": [[1.453119, 1.452881, 0.000166], [1.453119, 1.452881, 7.901651], [1.453119, 1.452881, 15.803136], [4.359119, 1.453119, 7.901319], [4.359119, 1.453119, 15.802804], [1.452881, 4.358881, 0.000166], [1.452881, 4.358881, 7.901651], [1.452881, 4.358881, 15.803136], [4.358881, 4.359119, 7.901319], [4.358881, 4.359119, 15.802804], [5.81188, 7.9e-05, 1.975371], [5.81188, 7.9e-05, 9.876856], [5.81188, 7.9e-05, 17.778341], [2.90612, 2.906079, 1.975371], [2.90612, 2.906079, 9.876856], [2.90612, 2.906079, 17.778341], [1.453119, 1.452881, 3.950577], [1.453119, 1.452881, 11.852062], [1.453119, 1.452881, 19.753547], [4.359119, 1.453119, 3.950908], [4.359119, 1.453119, 11.852393], [4.359119, 1.453119, 19.753878], [1.452881, 4.358881, 3.950577], [1.452881, 4.358881, 11.852062], [1.452881, 4.358881, 19.753547], [4.358881, 4.359119, 3.950908], [4.358881, 4.359119, 11.852393], [4.358881, 4.359119, 19.753878], [5.81212, -7.9e-05, 5.926114], [5.81212, -7.9e-05, 13.827599], [2.90588, 2.905921, 5.926114], [2.90588, 2.905921, 13.827599], [2.90588, 2.905921, 21.729084], [0.0, 0.0, -0.0], [5.812, 0.0, 7.901485], [5.812, 0.0, 15.80297], [2.906, 2.906, 7.901485], [2.906, 2.906, 15.80297], [5.812, 0.0, 3.950743], [5.812, 0.0, 11.852228], [5.812, 0.0, 19.753713], [2.906, 2.906, 3.950743], [2.906, 2.906, 11.852228], [2.906, 2.906, 19.753713], [2.906164, 0.000229, 1.975371], [2.906164, 0.000229, 9.876856], [2.906164, 0.000229, 17.778341], [5.811836, 2.906229, 1.975371], [5.811836, 2.906229, 9.876856], [5.811836, 2.906229, 17.778341], [2.905836, -0.000229, 5.926114], [2.905836, -0.000229, 13.827599], [5.812164, 2.905771, 5.926114], [5.812164, 2.905771, 13.827599], [5.812164, 2.905771, 21.729084], [1.156379, 1.747005, 23.283042], [1.157048, 1.738473, 31.501114], [1.157717, 1.729941, 39.719186], [4.06195, 1.155694, 24.272114], [4.062619, 1.147162, 32.490186], [4.063288, 1.13863, 40.708258], [4.061783, 1.157827, 0.488512], [1.750384, 4.65204, 23.295089], [1.751053, 4.643508, 31.513161], [1.751722, 4.634976, 39.731233], [4.655955, 4.060729, 24.284161], [4.656624, 4.052197, 32.502233], [4.657293, 4.043665, 40.720305], [4.655788, 4.062862, 0.500559], [0.645754, 0.232657, 25.841036], [0.646423, 0.224125, 34.059108], [0.647092, 0.215593, 42.27718], [2.284061, 3.129165, 25.877151], [2.28473, 3.120633, 34.095223], [2.285399, 3.112101, 42.313295], [1.205745, 1.745866, 28.345312], [1.206414, 1.737334, 36.563384], [1.207083, 1.728802, 44.781456], [4.06233, 1.194685, 27.426924], [4.062999, 1.186153, 35.644996], [4.063668, 1.177621, 43.863068], [1.750672, 4.604517, 28.358352], [1.751341, 4.595985, 36.576424], [1.75201, 4.587453, 44.794496], [4.607258, 4.053336, 27.439964], [4.607927, 4.044804, 35.658036], [4.608596, 4.036272, 43.876108], [5.166579, 5.575077, 21.726167], [5.167248, 5.566545, 29.944239], [5.167917, 5.558013, 38.162311], [5.168586, 5.549481, 46.380383], [3.528942, 2.670037, 29.908124], [3.529611, 2.661505, 38.126196], [3.53028, 2.652973, 46.344268], [5.812167, -0.002133, 23.783602], [5.812836, -0.010665, 32.001674], [5.813505, -0.019197, 40.219746], [2.906167, 2.903867, 23.783602], [2.906836, 2.895335, 32.001674], [2.907505, 2.886803, 40.219746], [2.906, 2.906, 0.0], [5.812501, -0.006399, 27.892638], [5.81317, -0.014931, 36.11071], [5.813839, -0.023463, 44.328782], [2.906501, 2.899601, 27.892638], [2.90717, 2.891069, 36.11071], [2.907839, 2.882537, 44.328782], [2.982373, 5.541039, 25.853271], [2.983042, 5.532507, 34.071343], [2.983711, 5.523975, 42.289415], [5.750276, 2.639422, 25.860389], [5.750945, 2.63089, 34.078461], [5.751614, 2.622358, 42.296533], [2.82996, 0.266695, 21.713933], [2.830629, 0.258163, 29.932005], [2.831298, 0.249631, 38.150077], [2.831967, 0.241099, 46.368149], [0.062727, 3.15978, 29.924887], [0.063396, 3.151248, 38.142959], [0.064065, 3.142716, 46.361031]]}, "structure_after_relaxing_A": {"symbols": ["O", "O", "O", "O", "O", "O", "O", "O", "O", "O", "O", "O", "O", "O", "O", "O", "O", "O", "O", "O", "O", "O", "O", "O", "O", "O", "O", "O", "O", "O", "O", "O", "O", "Ta", "Ta", "Ta", "Ta", "Ta", "Ta", "Ta", "Ta", "Ta", "Ta", "Ta", "K", "K", "K", "K", "K", "K", "K", "K", "K", "K", "K", "O", "O", "O", "O", "O", "O", "O", "O", "O", "O", "O", "O", "O", "O", "O", "O", "O", "O", "O", "O", "O", "O", "O", "O", "O", "O", "O", "O", "O", "O", "O", "O", "O", "O", "O", "O", "O", "O", "O", "In", "In", "In", "In", "In", "In", "In", "In", "In", "In", "Sc", "Sc", "Sc", "La", "La", "La", "La", "La", "La", "La", "La", "La", "La", "La", "La", "La"], "cell": [[5.812, 0.0, 0.0], [0.0, 5.812, 0.0], [0.002174, -0.027729, 48.437818]], "positions": [[1.242277, 1.500084, -0.483491], [1.453119, 1.452881, 7.901651], [1.422855, 1.422729, 15.780026], [4.359119, 1.453119, 7.901319], [4.331128, 1.488112, 15.821379], [1.507669, 4.565689, -0.488616], [1.452881, 4.358881, 7.901651], [1.42316, 4.392539, 15.782554], [4.358881, 4.359119, 7.901319], [4.330081, 4.329953, 15.822603], [5.972087, 0.013004, 1.933352], [5.81188, 7.9e-05, 9.876856], [5.830463, 0.00255, 17.780258], [2.817176, 2.911881, 2.044651], [2.90612, 2.906079, 9.876856], [2.773523, 2.90209, 17.75369], [1.465316, 1.466755, 4.003319], [1.453119, 1.452881, 11.852062], [1.444204, 1.402346, 19.905975], [4.396443, 1.405944, 3.919093], [4.359119, 1.453119, 11.852393], [4.319766, 1.467589, 19.625581], [1.460535, 4.336469, 4.003763], [1.452881, 4.358881, 11.852062], [1.47885, 4.450142, 19.889907], [4.399203, 4.397972, 3.916443], [4.358881, 4.359119, 11.852393], [4.336681, 4.355154, 19.624347], [5.81165, -0.000623, 5.925999], [5.81212, -7.9e-05, 13.827599], [2.950957, 2.905839, 5.942433], [2.90588, 2.905921, 13.827599], [3.136373, 2.81216, 21.628083], [-0.081226, 0.01202, -0.000203], [5.812, 0.0, 7.901485], [5.977734, 0.00162, 15.795609], [2.906, 2.906, 7.901485], [3.063222, 2.908324, 15.79961], [5.672165, -0.005422, 3.965954], [5.812, 0.0, 11.852228], [5.916905, 0.027897, 19.75893], [2.720971, 2.901045, 3.939488], [2.906, 2.906, 11.852228], [3.078281, 2.959464, 19.729407], [2.859795, -0.016304, 2.00883], [2.906164, 0.000229, 9.876856], [2.97161, 0.020283, 17.734765], [5.735386, 2.878922, 2.012803], [5.811836, 2.906229, 9.876856], [5.901782, 2.913404, 17.757333], [2.871345, -0.002063, 5.946324], [2.905836, -0.000229, 13.827599], [5.758622, 2.903289, 5.944896], [5.812164, 2.905771, 13.827599], [5.872964, 2.997579, 21.788004], [1.380148, 1.563288, 23.421686], [1.157048, 1.738473, 31.501114], [1.157578, 1.733354, 39.721709], [4.14186, 1.137167, 24.099888], [4.062619, 1.147162, 32.490186], [4.069917, 1.151845, 40.727718], [4.266423, 1.225208, 0.021189], [1.922807, 4.717479, 23.446642], [1.751053, 4.643508, 31.513161], [1.750446, 4.638575, 39.732838], [4.668033, 4.082849, 24.309816], [4.656624, 4.052197, 32.502233], [4.649005, 4.057073, 40.742845], [4.614394, 4.245033, 0.017512], [0.648283, 0.20923, 25.879261], [0.646423, 0.224125, 34.059108], [0.645078, 0.219147, 42.269356], [2.311174, 3.134153, 25.909847], [2.28473, 3.120633, 34.095223], [2.284516, 3.11544, 42.307027], [1.226384, 1.742715, 28.351839], [1.206414, 1.737334, 36.563384], [1.170009, 1.757022, 44.755749], [4.085237, 1.202232, 27.391237], [4.062999, 1.186153, 35.644996], [4.037358, 1.143921, 43.913039], [1.766517, 4.598375, 28.381072], [1.751341, 4.595985, 36.576424], [1.786787, 4.62137, 44.767218], [4.642001, 4.035064, 27.453423], [4.607927, 4.044804, 35.658036], [4.638057, 4.00701, 43.937888], [5.411933, 5.779274, 21.624499], [5.168462, 5.570314, 29.947519], [5.167917, 5.558013, 38.162311], [5.305289, 5.645527, 46.385173], [3.545337, 2.662504, 29.91609], [3.529611, 2.661505, 38.126196], [3.418048, 2.700666, 46.315732], [5.904832, -0.065209, 23.799147], [5.812836, -0.010665, 32.001674], [5.810652, -0.015271, 40.215505], [2.924667, 2.904713, 23.835196], [2.906836, 2.895335, 32.001674], [2.908337, 2.891132, 40.216659], [2.899596, 2.944221, -0.031817], [5.822783, -0.011149, 27.903973], [5.81317, -0.014931, 36.11071], [5.835806, -0.031088, 44.313222], [2.934687, 2.908201, 27.903359], [2.90717, 2.891069, 36.11071], [2.876515, 2.877686, 44.322958], [3.000149, 5.562812, 25.811281], [2.983042, 5.532507, 34.071343], [2.982672, 5.524537, 42.297367], [5.794312, 2.627571, 25.861581], [5.750945, 2.63089, 34.078461], [5.750555, 2.621732, 42.30578], [2.922121, 0.265602, 21.896444], [2.832086, 0.259715, 29.932722], [2.831298, 0.249631, 38.150077], [2.866474, 0.200352, 46.375988], [0.076736, 3.161206, 29.915295], [0.063396, 3.151248, 38.142959], [-0.007595, 3.082537, 46.378294]]}}, "run_times": ["r²SCAN relaxation of a strained layer in the DFT code, 4 runs (20 atoms): 38 to 96 s each on 16 vCPUs (Intel Xeon).", "r²SCAN bands and permittivity of a strained layer in the DFT code, 2 runs (20 atoms): 97 to 158 s each on 16 vCPUs (AMD EPYC, Intel Xeon).", "r²SCAN, HSE06, dielectric-dependent hybrid and spin–orbit levels of a strained layer in the DFT code, 2 runs (20 atoms): 198 to 202 s each on 16 vCPUs (AMD EPYC, Intel Xeon).", "r²SCAN relaxation of the superlattice (120 atoms): 891 s on 16 vCPUs (Intel Xeon)."]}